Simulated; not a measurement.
{"formula": "C12H17Cl3N2Pd", "space_group": "P-1", "property": "spin–orbit splittings at the band edges", "method": {"name": "r²SCAN with spin–orbit coupling", "program": "dft", "known_error": "In our tests on 11 semiconductors with no atom heavier than tellurium, r²SCAN's split-off energies were typically 5% under the measured ones (in Carrier and Wei, arXiv:cond-mat/0403409), while its gaps are usually too narrow, and its spin splittings have had only one test against measurement (Sakano et al., arXiv:1205.3005)."}, "notes": ["The bands, and so the gap, were made self-consistent with spin–orbit coupling, with no atom moved.", "The crystal has an inversion, which with time reversal keeps every level twofold, so no band's spins are split.", "Coordinates of k are in the reciprocal axes of the conventional cell.", "The remaining notes are on the crystal's structure and ground state.", "In a crystal of molecules, the gap in r²SCAN+rVV10 was typically 35 to 45% narrower than by G₀W₀ in our tests."], "structure": {"cell": {"a": 7.578, "b": 10.366, "c": 10.493, "alpha": 116.05, "beta": 101.31, "gamma": 90.37}, "sites": [["N", "2i", 0.1504, 0.381, 0.2432], ["N", "2i", 0.2804, 0.6336, 0.2368], ["H", "2i", 0.0081, 0.33, 0.3714], ["H", "2i", 0.0912, 0.1809, 0.2391], ["H", "2i", 0.0409, 0.2965, 0.0194], ["H", "2i", 0.1013, 0.741, 0.8151], ["H", "2i", 0.1532, 0.546, 0.0166], ["H", "2i", 0.1907, 0.9585, 0.2652], ["H", "2i", 0.2146, 0.2028, 0.0678], ["H", "2i", 0.1964, 0.7733, 0.5164], ["H", "2i", 0.2715, 0.129, 0.5262], ["H", "2i", 0.2795, 0.9426, 0.7786], ["H", "2i", 0.2992, 0.4448, 0.456], ["H", "2i", 0.3089, 0.3276, 0.9406], ["H", "2i", 0.3832, 0.3017, 0.3189], ["H", "2i", 0.3892, 0.5894, 0.0543], ["H", "2i", 0.4202, 0.4809, 0.3437], ["H", "2i", 0.449, 0.3903, 0.116], ["H", "2i", 0.4679, 0.2731, 0.7297], ["Pd", "2i", 0.0483, 0.5804, 0.2756], ["C", "2i", 0.0281, 0.281, 0.2605], ["C", "2i", 0.1738, 0.311, 0.0901], ["C", "2i", 0.2824, 0.5442, 0.084], ["C", "2i", 0.3133, 0.39, 0.0567], ["C", "2i", 0.325, 0.4047, 0.3473], ["C", "2i", 0.3226, 0.0202, 0.3125], ["C", "2i", 0.3318, 0.8294, 0.5642], ["C", "2i", 0.3698, 0.1144, 0.4595], ["C", "2i", 0.377, 0.9243, 0.7112], ["C", "2i", 0.4212, 0.7205, 0.3206], ["C", "2i", 0.4505, 0.0011, 0.2292], ["C", "2i", 0.4569, 0.8101, 0.4767], ["Cl", "2i", 0.0491, 0.1997, 0.701], ["Cl", "2i", 0.2323, 0.4853, 0.7027], ["Cl", "2i", 0.3933, 0.8772, 0.0465]], "relaxed_in": "r²SCAN+rVV10", "starting_structure": "a measured one from the Crystallography Open Database"}, "values": {"r²SCAN_gap_without_the_coupling_eV": 2.82, "r²SCAN_gap_with_the_coupling_eV": 2.74, "valence_top_at": "near k = (0.42, 0.33, 0)", "conduction_bottom_at": "zone-boundary point k = (0.5, −0.5, 0)", "valence_spin_splitting_meV": 0, "valence_spin_splitting_coefficient_α_eV_Å": 0, "conduction_spin_splitting_meV": 0, "conduction_spin_splitting_coefficient_α_eV_Å": 0}, "ground_state": {"method": "r²SCAN+rVV10", "program": "dft", "energy_above_hull_meV_per_atom": 196, "magnetic_order": "none"}, "notes_on_the_results": {"notes": ["Without the coupling, neither edge is a threefold level that lies clear of the other bands, so no split-off energy is given.", "The remaining notes are on the crystal's structure and ground state.", "Its volume ends 6% smaller than in the measured structure from which it began. The calculation leaves out thermal and zero-point expansion."]}, "run_times": {"this_property": ["r²SCAN single point, 2 runs (70 atoms): 10 s (12 k-points) and 23 s (60 k-points) on 16 vCPUs (AMD EPYC).", "r²SCAN single point with band energies, 2 runs (70 atoms, 12 k-points): 18 s (bands at 66 k-points) and 70 s (bands at 54 k-points) on 16 vCPUs.", "r²SCAN+SOC single point with band energies (70 atoms, 12 k-points, with a search for the band edges over many further k-points): 32 s on 16 vCPUs (AMD EPYC).", "Together these used 41 vCPU-minutes."]}}